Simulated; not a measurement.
{"step": "MoOCl4* + Si* → MoOCl3* + SiCl*", "face": "Mo₃Si(110)", "about": "Part of a network of reactions for the thermal atomic layer deposition of Mo3Si on itself. The slab was cut from the crystal at rev-vdW-DF2's lattice (a = 4.891 Å), and is 6.7 Å thick, with its lowest 44% of atoms held and Si outermost. In rev-vdW-DF2 it had the lowest surface energy of 15 endings of 5 low-index faces that aren't polar, each in its smallest cell, at chemical potentials midway between those of the film's equilibria with its two neighbouring solids. In rev-vdW-DF2's tests of this slab with Cl, CO and an adatom, a finer k-mesh than the energies' moved an energy of adsorption by up to 0.008 eV (0.5%), a wider cell (where the site was the same) by 0.005 eV (0.3%), and more held layers by 0.05 eV (3.1%), where the percentages are of those energies' mean size.", "method": "Plane-wave PAW DFT in our DFT code. rev-vdW-DF2 made the structures and vibrations, from starts that learned potentials proposed, and r²SCAN+rVV10, optB88-vdW and RPBE are single points on those structures. optB88-vdW is close kin to rev-vdW-DF2, so their agreement shows little, and RPBE has no dispersion, so it binds large fragments too weakly. A star marks what is adsorbed. Each fragment is alone in its cell on a clean face, where a film that grows is crowded and rough. Energies are electronic, with no zero-point energy unless they say so. The slab is Mo48Si24, with its lowest 32 atoms held, in a cell of 1.35 nm² by 25 Å, with a dipole correction. Its k-mesh is 2×2 shifted for structures and 3×3 shifted for energies, which are extrapolated from a Gaussian smearing of 0.2 eV. Each energy had a search for lower electronic states. rev-vdW-DF2's also tested for a magnet, and the other methods have spin only where it found one. Wavenumbers are with the slab held still, so by the reduced mass the stretch of a bond to one of its atoms is too low, by up to about half where that atom is much the lighter. Reactants and products are each at their lowest found, and apart, from runs that aren't among those timed here. For a metal complex that any cycle doses, a whole silane, H2, O2, O3 and N2O, that is only among the forms in which it lands from the gas. Atoms count as bonded within 1.22 times the sum of their covalent radii plus 0.1 Å, and hollows of different stacking aren't told apart.", "search": "The learned potential PET-MAD began 18 scans and 40 guesses with the bonds half made, and refined the lowest, which it also tried at 24 other places. Another learned potential climbed from 32 copies of the lowest tops. DFT tried 2 of the lowest paths, and a lower one may exist. Moves between sites and conformers are taken to be faster than the step. One calculator jumped between all these structures, which is the likely cause of any warning on its trajectory's energy.", "known_errors": ["Against 15 barriers of small molecules on Ru, Rh, Ir and NiAl, derived from measurements (three are those of functionals that match molecular beams, one of them RPBE), the mean absolute error was 0.41 eV (46% of the mean size) in rev-vdW-DF2, 0.50 (55%) in r²SCAN+rVV10, 0.35 (39%) in optB88-vdW and 0.16 (18%) in RPBE. On average rev-vdW-DF2 put the 7 from the gas 0.56 eV (77%) too low, the 5 splittings on the surface 0.29 eV (31%) too low and the 3 recombinations 0.28 eV (22%) too high. In rev-vdW-DF2, 29 differences between them of over 0.2 eV (0.87 on average) were 58% off, and 86% had the right sign. So rev-vdW-DF2 missed our pass mark (0.2 eV and 25%, with differences under 50% off and 85% right in sign). RPBE met it. Trends between faces are barely tested. No measured case had a halogen, a precursor or a large ligand, or was on Mo or a silicide.", "In all 26 whole reactions that were checked against tabulated enthalpies (of metal halides, carbonyls and RuO₄), all four methods put the way from the gaseous precursor to the film too far uphill, by a mean 1.6 to 1.9 eV a molecule (47% to 57% of the mean size). Their spread doesn't show this error, and how it's shared among the steps is unknown.", "A random 162 steps were searched again on PET-MAD alone, about three times as hard and from another seed. In rev-vdW-DF2 its top was over 0.1 eV lower (about 14% of a typical barrier) in 24, and that much higher in 11. Only 10 of the lower ones were converged saddles that lead to the products, and those were at most 0.5 eV lower.", "As a test of the program alone, VASP made r²SCAN+rVV10 single points on the same structures for 1099 steps of smaller fragments without spin. Its barriers differed from our DFT code's by a mean 0.004 eV (0.6% of their mean size), and by at most 0.03."], "outcome": "The top is a saddle that was converged on DFT's forces, with a negative curvature along its mode. DFT relaxations from its two sides gave the structures before and after it. Those could stop at 0.05 eV/Å, so either may be a shelf and no true minimum.", "top_above_the_reactants_eV": {"rev-vdW-DF2": 0.64, "r²SCAN+rVV10": 0.73, "optB88-vdW": 0.67, "RPBE": 0.49, "range": "0.24 eV, 38% of their mean size (0.09 eV without RPBE)"}, "reaction_energy_eV": {"rev-vdW-DF2": -0.31, "r²SCAN+rVV10": -0.37, "optB88-vdW": -0.32, "RPBE": -0.32, "range": "0.06 eV, 18% of their mean size (0.06 eV without RPBE)", "signs": "agree"}, "rates": {"about": "By transition-state theory, at kT/h over the highest in free energy of the top and the two sides, with no tunnelling, diffusion or count of equivalent paths. Where two fragments meet, a constant is per site, and is to be multiplied by both coverages. The adsorbate's atoms vibrate harmonically on a rigid slab, with imaginary modes and those under 50 cm⁻¹ raised to that, which understates the entropy of what is loosely bound.", "°C": [200, 300, 400], "forward": {"rev-vdW-DF2_zero_point_change_to_the_top_eV": -0.01, "rev-vdW-DF2_prefactor_over_the_top_at_300_°C_per_s": "6.0e+12", "log10_rate_constant_per_s": {"rev-vdW-DF2": [6.0, 7.2, 8.1], "r²SCAN+rVV10": [5.1, 6.5, 7.4], "optB88-vdW": [5.7, 6.9, 7.8], "RPBE": [7.6, 8.5, 9.2], "range": [2.5, 2.0, 1.8], "range_without_RPBE": [0.9, 0.7, 0.7]}}, "backward": {"rev-vdW-DF2_zero_point_change_to_the_top_eV": -0.02, "rev-vdW-DF2_prefactor_over_the_top_at_300_°C_per_s": "4.2e+12", "log10_rate_constant_per_s": {"rev-vdW-DF2": [2.6, 4.4, 5.6], "r²SCAN+rVV10": [1.2, 3.2, 4.6], "optB88-vdW": [2.2, 4.1, 5.4], "RPBE": [4.2, 5.7, 6.7], "range": [3.0, 2.5, 2.1], "range_without_RPBE": [1.4, 1.2, 1.0]}}}, "in_rev-vdW-DF2": {"apart": {"MoOCl4*": "Mo to 2 Mo and 1 Si; Cl to 1 Mo (×2); Cl to 1 Si; O to 1 Mo and 1 Si", "Si*": "Si to 3 Mo and 1 Si", "MoOCl3*": "Mo to 4 Mo and 2 Si; Cl to 1 Mo (×2); Cl to 1 Si; O to 2 Mo and 1 Si", "SiCl*": "Si to 2 Mo and 2 Si"}, "along_the_path": {"before": {"eV_against_the_top_on_the_structures_mesh": -0.27, "parting_Mo1–Cl2_Å": 2.62, "forming_Cl2–Si7_Å": 3.21, "bonded": "Mo to 2 Mo and 2 Si; Cl to 1 Si; Cl to 1 Mo; Cl to 1 Mo and 1 Si; O to 1 Si; Si to 3 Mo and 2 Si"}, "top": {"eV_against_the_top_on_the_structures_mesh": 0.0, "parting_Mo1–Cl2_Å": 3.46, "forming_Cl2–Si7_Å": 2.52, "bonded": "Mo to 2 Mo and 2 Si; Cl to 1 Si; Cl to 1 Mo (×2); O to 1 Si; Si to 3 Mo and 2 Si"}, "after": {"eV_against_the_top_on_the_structures_mesh": -0.47, "parting_Mo1–Cl2_Å": 5.38, "forming_Cl2–Si7_Å": 2.08, "bonded": "Mo to 2 Mo and 2 Si; Cl to 1 Mo (×2); O to 1 Si; Si to 3 Mo and 2 Si"}}, "at_the_top": {"bonds_to_the_slab_Å": {"Mo1–Si(s)": [2.64, 2.94], "Mo1–Mo(s)": [2.73, 2.85], "Cl2–Si(s)": [2.34], "Cl3–Mo(s)": [2.56], "Cl4–Mo(s)": [2.55], "O6–Si(s)": [1.73], "Si7–Si(s)": [2.38, 2.82], "Si7–Mo(s)": [2.51, 2.8, 2.9]}, "own_bonds_Å": {"Mo1–Cl3": 2.41, "Mo1–Cl4": 2.4, "Mo1–Cl5": 2.32, "Mo1–O6": 1.86, "Cl2–Si7": 2.52}, "bader_charge_e": -1.8, "bader_charges_e": {"Mo1": 1.42, "Cl2": -0.65, "Cl3": -0.52, "Cl4": -0.51, "Cl5": -0.49, "O6": -1.19, "Si7": 0.13}, "work_function_eV": {"clean": 4.7, "with_it": 5.45}, "d_band_centre_of_the_bonded_atoms_when_clean_eV": -0.33, "largest_move_of_a_slab_atom_Å": 0.19, "wavenumbers_cm-1": "46i 48 73 89 96 116 119 137 146 154 198 205 209 241 244 267 296 304 358 457 640", "structure_Å": "Mo1 0.00 0.00 1.87; Cl2 0.52 3.41 2.16; Cl3 -2.38 -0.33 1.94; Cl4 2.32 0.59 1.99; Cl5 -0.23 0.75 4.06; O6 0.28 -1.84 1.78; Si7 -1.17 4.81 0.92; Mo(s) -1.49 0.14 -0.41; Mo(s) 1.60 0.43 -0.45; Si(s) 0.12 -1.91 0.05; Si(s) 0.01 2.37 0.12; Mo(s) -1.95 5.95 -1.62; Mo(s) 0.07 4.53 -1.57; Mo(s) -2.39 3.22 -0.59; Si(s) 0.08 6.67 0.11"}}, "run_times": ["a search for a fragment's poses with the learned potential PET-MAD (78 atoms): 909 s on 16 vCPUs (AMD EPYC).", "a search for a step's saddles with the learned potential PET-MAD (79 atoms): 1,817 s on 16 vCPUs (AMD EPYC).", "rev-vdW-DF2 search for a saddle and its ends in our DFT code, with the learned potential PET-MAD choosing the steps (79 atoms): 777 s on 16 vCPUs (AMD EPYC).", "rev-vdW-DF2 relaxation of a slab in our DFT code (72 atoms): 31 s on 16 vCPUs (AMD EPYC).", "rev-vdW-DF2 single point on a slab in our DFT code, with a search for lower electronic states, 3 runs (72 to 79 atoms): 15 to 551 s each on 16 vCPUs (AMD EPYC).", "r²SCAN+rVV10 single point on a slab in our DFT code, with a search for lower electronic states, 2 runs (72 to 79 atoms): 108 to 273 s each on 16 vCPUs (AMD EPYC).", "optB88-vdW single point on a slab in our DFT code, with a search for lower electronic states, 2 runs (72 to 79 atoms): 43 to 78 s each on 16 vCPUs (AMD EPYC).", "RPBE single point on a slab in our DFT code, with a search for lower electronic states, 2 runs (72 to 79 atoms): 35 to 64 s each on 16 vCPUs (AMD EPYC).", "searches for saddles and their ends with a learned potential, and not DFT (79 atoms): 24 s on one shared H100.", "rev-vdW-DF2 force constants of an adsorbate by finite differences in our DFT code, 2 runs (79 atoms): 347 to 465 s each on 16 vCPUs (AMD EPYC)."]}